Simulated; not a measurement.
{"formula": "W2SeS3", "space_group": "Pm", "property": "Seebeck coefficient against doping and temperature", "of": {"carriers": "holes"}, "method": {"name": "Boltzmann equation at a constant relaxation time, on HSE06's bands with spin–orbit coupling, as our own script fitted them to its levels and r²SCAN's", "program": "The DFT code and BoltzTraP2 26.3.1"}, "notes": ["BoltzTraP2 interpolated the bands from 599 k-points that symmetry leaves distinct, and misses further points near the edges by about 1 meV.", "Each mass is that of one parabolic band with as many holes and the same conductivity or Seebeck coefficient.", "The values without an axis are for grains of all orientations side by side. In so low a symmetry the axes are the conductivity's principal ones, which are found anew at each doping and temperature.", "While one sign of carrier conducts, the coefficient depends on how the relaxation time changes with energy, and not on its length. The second set of values has scattering in proportion to the density of states, which in doped crystals missed measurements by more, nearly always falling short, and sometimes had the wrong sign.", "Doping only moves the Fermi level in the static crystal's bands, which is crude at 10²¹ per cm³. Phonon drag and polarons are left out, and whether the crystal can be so doped or so heated isn't calculated.", "The remaining notes are on the crystal's structure and ground state.", "The gap in r²SCAN+rVV10 is typically 20 to 30% too narrow, by our tests.", "With spin–orbit coupling a gap in r²SCAN+rVV10 is usually too narrow, so it needn't be nearer the real one than the gap without."], "caution": "Some of these results are doubtful; see the notes after them.", "values": {"net_doping_per_cm3": [1e+18, 1e+19, 1e+20, 1e+21], "seebeck_coefficient_microvolt_per_K": {"300 K": [438, 245, 87, 36], "600 K": [531, 334, 155, 65], "900 K": [593, 396, 212, 89]}, "seebeck_coefficient_with_scattering_by_density_of_states_microvolt_per_K": {"300 K": [390, 201, 59, 18], "600 K": [480, 284, 109, 22], "900 K": [529, 333, 146, 30]}, "seebeck_coefficient_by_axis_microvolt_per_K": {"best conducting": {"300 K": [438, 245, 87, 39], "600 K": [532, 335, 157, 69], "900 K": [597, 401, 217, 97]}, "second": {"300 K": [439, 246, 87, 39], "600 K": [532, 336, 157, 71], "900 K": [597, 401, 217, 91]}, "third": {"300 K": [438, 245, 86, 25], "600 K": [528, 331, 150, 49], "900 K": [582, 386, 198, 72]}}, "conductivity_over_relaxation_time_1e18_per_ohm_m_s": {"300 K": [0.043, 0.43, 4.2, 40], "600 K": [0.042, 0.42, 4.1, 39], "900 K": [0.041, 0.41, 4.1, 37]}, "conductivity_over_relaxation_time_by_axis_1e18_per_ohm_m_s": {"best conducting": {"300 K": [0.045, 0.45, 4.4, 47], "600 K": [0.044, 0.44, 4.4, 45], "900 K": [0.044, 0.44, 4.4, 44]}, "second": {"300 K": [0.045, 0.45, 4.4, 46], "600 K": [0.044, 0.44, 4.4, 45], "900 K": [0.044, 0.44, 4.4, 43]}, "third": {"300 K": [0.039, 0.39, 3.8, 26], "600 K": [0.038, 0.38, 3.7, 26], "900 K": [0.036, 0.36, 3.5, 25]}}, "undoped_seebeck_coefficient_microvolt_per_K": {"900 K": -76}, "undoped_seebeck_coefficient_with_scattering_by_density_of_states_microvolt_per_K": {"900 K": 392}, "undoped_seebeck_coefficient_by_axis_microvolt_per_K": {"best conducting": {"900 K": -117}, "second": {"900 K": -100}, "third": {"900 K": 14}}, "undoped_conductivity_over_relaxation_time_1e18_per_ohm_m_s": {"900 K": 0.0012}, "undoped_conductivity_over_relaxation_time_by_axis_1e18_per_ohm_m_s": {"best conducting": {"900 K": 0.0013}, "second": {"900 K": 0.0013}, "third": {"900 K": 0.00096}}, "undoped_carriers_of_each_sign_per_cm3": {"900 K": 1.4e+16}, "fermi_level_below_the_valence_band_top_eV": {"300 K": [-0.07, 0.0, 0.11, 0.44], "600 K": [-0.19, -0.06, 0.09, 0.43], "900 K": [-0.33, -0.15, 0.06, 0.42]}, "conductivity_mass_in_electron_masses": {"300 K": [0.66, 0.66, 0.67, 0.71], "600 K": [0.67, 0.67, 0.68, 0.73], "900 K": [0.68, 0.69, 0.69, 0.75]}, "seebeck_mass_in_electron_masses": {"300 K": [0.65, 0.65, 0.66, 1.2], "600 K": [0.67, 0.67, 0.69, 1.1], "900 K": [0.72, 0.73, 0.76, 1.0]}, "highest_power_factor_over_relaxation_time_1e10_W_per_m_K2_s": {"300 K": 5.7, "600 K": 17, "900 K": 30}, "doping_at_that_power_factor_per_cm3": {"300 K": 8e+20, "600 K": 8e+20, "900 K": 8e+20}, "seebeck_coefficient_at_that_power_factor_microvolt_per_K": {"300 K": 43, "600 K": 72, "900 K": 98}, "with_a_coefficient_of_at_least_100_microvolt_per_K": {"highest_power_factor_over_relaxation_time_1e10_W_per_m_K2_s": {"300 K": 3.4, "600 K": 11, "900 K": 30}, "doping_at_that_power_factor_per_cm3": {"300 K": 5e+19, "600 K": 3e+20, "900 K": 8e+20}, "seebeck_coefficient_at_that_power_factor_microvolt_per_K": {"300 K": 129, "600 K": 101, "900 K": 100}}, "gap_of_these_bands_eV": 1.39}, "structure": {"cell": {"a": 5.544, "b": 3.204, "c": 7.343, "beta": 120.31}, "sites": [["W", "1a", 0, 0, 0], ["W", "1b", 0.4943, 0.5, 0.9994], ["Se", "1a", 0.8442, 0, 0.2696], ["S", "1a", 0.5032, 0, 0.758], ["S", "1b", -0.0016, 0.5, 0.7539], ["S", "1b", 0.3274, 0.5, 0.2443]], "relaxed_in": "r²SCAN+rVV10", "starting_structure": "a calculated one from the Open Quantum Materials Database"}, "ground_state": {"method": "r²SCAN+rVV10", "program": "dft", "energy_above_hull_meV_per_atom": 3, "magnetic_order": "none"}, "notes_on_the_results": {"notes": ["The bands are r²SCAN's, corrected by a fit to HSE06's own levels at 66 k-points. Near the edges the fit misses a point that is left out of it by about 6 meV, on average.", "The bands have a gap of 1.39 eV, against a gap of 1.01 eV in r²SCAN with spin–orbit coupling.", "Within 0.3 eV of their top, the valence bands have maxima at the zone-boundary point k = (0, 0, 0.5) (one valley). Here k is in the reciprocal axes of the conventional cell. Valleys with a barrier of under 15 meV between them count as one.", "The undoped values hang on the gap, and the coefficient above all on the assumption that electrons and holes have the same relaxation time. At 900 K the two sets disagree even in its sign, so the bands alone don't settle it. At 900 K they hold only for a perfect crystal, since a real one's defects can outnumber so few carriers. At 300 and 600 K the gap is too wide for the sums to give them.", "The highest power factor is sought among the dopings of 10¹⁷ to 10²¹ per cm³ that give the coefficient the carriers' own sign, and leave the Fermi level within 0.5 eV of the gap. At 300, 600 and 900 K its coefficient is under 100 μV/K in size, so the carriers' own conduction of heat would leave a poor thermoelectric.", "The remaining notes are on the crystal's structure and ground state.", "The crystal's relaxation moved far from the starting structure."], "on_the_method": {"known_error": "In our only tests with gaps over 1 eV in r²SCAN, on three oxides and TiCoSb, whose gaps reach 2.2 eV, it fell short of all 14 measured coefficients, typically by a third."}}, "run_times": {"this_property": ["r²SCAN single point, 2 runs (6 atoms): 7 s (72 k-points) and 13 s (320 k-points) on 4 vCPUs (AMD EPYC).", "r²SCAN single point with band energies, 2 runs (6 atoms, 72 k-points): 9 s (bands at 40 k-points) and 18 s (bands at 165 k-points) on 4 vCPUs (AMD EPYC).", "r²SCAN+SOC single point with band energies, 5 runs (6 atoms, 72 k-points): from 13 s (bands at 68 k-points) to 20 s (bands at 186 k-points) on 16 vCPUs (AMD EPYC), summing to 84 s.", "r²SCAN+SOC single point with band energies, 2 runs (6 atoms, 72 k-points): 18 s (bands at 8 k-points) and 21 s (bands at 18 k-points) on 4 vCPUs (AMD EPYC).", "Gaussian-process model of a hybrid's correction to the bands, 3 runs: 2 s each on 4 vCPUs (AMD EPYC), summing to 6 s.", "HSE06+SOC single point with band energies, 2 runs (6 atoms, 48 k-points, light settings): 73 s (bands at 20 k-points) and 82 s (bands at 28 k-points) on 16 vCPUs (AMD EPYC).", "BoltzTraP2, band interpolation and Boltzmann transport (6 atoms, 10 bands, 599 irreducible k-points): 8 s on 4 vCPUs (AMD EPYC).", "BoltzTraP2, band interpolation and search for valleys (6 atoms, 10 bands, 599 irreducible k-points): 6 s on 4 vCPUs (AMD EPYC).", "Together these used 71 vCPU-minutes."]}}